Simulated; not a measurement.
{"formula": "LaV2Ge2", "space_group": "I4/mmm", "property": "magnetocrystalline anisotropy and orbital moments", "method": {"name": "r²SCAN with spin–orbit coupling, in the projected form, by second variation, summed by tetrahedra", "program": "dft", "known_error": "On 20 ferromagnetic metals in our tests, given their measured structures and orders, it had the measured easy direction for 16 and the anisotropy constant within a factor of two for 10, but another order can reverse its sign. r²SCAN has no unique form for spins that can tilt. On 60 random magnets with small cells, in the DFT code but with smearing, older PAW data and coarser k-meshes, the spin–orbit part in its multicollinear form, which we trust less, differed from the projected form's by a median of 21%, and had the other sign for 6. In the projected form, second variation came within 10% of self-consistent runs for 56 of the 58 of those that had both."}, "notes": ["In the calculated order, spins are opposed in all of the V–V pairs at 2.88 Å and in none at 4.07 Å. The real crystal's pattern can be another.", "The anisotropy is for 0 K, and includes the dipolar energy. We haven't tested the orbital moments against measurements."], "caution": "The crystal's structure or ground state is in some doubt; see the notes after the results.", "values": {"anisotropy_constant_MJ_per_m3": 0.15, "anisotropy_energy_meV_per_magnetic_atom": 0.045, "easy_axis": "c", "direction_is_clear_of_the_k_point_error": true, "orbital_moments_μB": {"spins along c": {"V": -0.037}, "spins along a": {"V": -0.036}}}, "structure": {"cell": {"a": 4.073, "c": 11.693}, "sites": [["La", "2a", 0, 0, 0], ["V", "4d", 0, 0.5, 0.25], ["Ge", "4e", 0, 0, 0.3843]], "relaxed_in": "r²SCAN", "starting_structure": "a calculated one from the Alexandria database"}, "ground_state": {"method": "r²SCAN", "program": "dft", "energy_above_hull_meV_per_atom": 51, "magnetic_order": "antiferromagnetic"}, "notes_on_the_results": {"notes": ["Spin–orbit coupling is added to the collinear state by second variation. In r²SCAN the spin moments within atomic spheres are V ±1.47 μB.", "The easy axis is c. Spins at right angles to it, along a, cost 0.045 meV per magnetic atom more, so K = 0.150 MJ/m³, to within about 0.020 from the k-points and how they are summed.", "In meV per magnetic atom, the energy along a less that along c is made of +0.046 from spin–orbit coupling in second variation with smearing, −0.012 from removing the smearing and +0.012 from the dipolar fields between the atoms (without a sample's shape). Half the change in each element's spin–orbit energy is La +0.035, V +0.005, Ge +0.005. That splits what two elements cause together equally between them, and would add up to the first part if second order were exact.", "Orbital moments are means over a site's atoms, projected on orthogonalised (Löwdin) atomic orbitals, in second variation, and positive where parallel to the atom's spin.", "The dipolar part is summed over the spin density of the run without spin–orbit coupling. It leaves out each atom's field on itself, taking an atom to be all the points that lie nearest to it. With touching spheres as the atoms, it would be +0.0133 meV per magnetic atom, in place of +0.0120.", "In its projected form, r²SCAN sees the spin density only along the direction that is being tested, so a tilt of the spins away from that direction has no exchange field.", "The finest k-mesh has 4,096 points. The directions' energies are summed on it by tetrahedra, which have no smearing but converge more slowly with the k-mesh. The density, the spin and orbital moments and the elements' shares have a Gaussian smearing of 0.1 eV. The PAW data and the cutoff, of 429 eV, are the defaults of the DFT code.", "The remaining notes are on the crystal's structure and ground state.", "Only some starts reach its moments, and DFT often gives such a metal moments that the real one lacks, so this one's may not be real."]}, "run_times": {"this_property": ["r²SCAN single point (5 atoms, 512 k-points, spin-polarised): 14 s on 4 vCPUs (Intel Xeon).", "NumPy and SciPy, dipolar sum over the spin density: 2 s on 4 vCPUs (Intel Xeon).", "r²SCAN single point with force-theorem magnetic anisotropy, continued from the converged state, 2 runs (5 atoms, 512 k-points, spin-polarised): 36 s and 1.8 min (4,096-point k-mesh for the non-self-consistent bands) on 4 vCPUs (Intel Xeon).", "Together these used 11 vCPU-minutes."]}}